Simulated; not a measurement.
{"title": "Co-reactant's ligand exchange, on α-cristobalite SiO₂(101) with 4.9 single silanols per nm²: first Pd(hfac)₂ binds at O–H and loses hfac as Hhfac; and in this step H₂ replaces the grafted group's hfac with H, releasing Hhfac", "sort": "co-reactant's ligand exchange", "process": "Steps of this sort occur in a co-reactant's half-cycle of atomic layer deposition. These molecules and this surface are one of many combinations that were calculated for comparison, and need not be a working process.", "equation": "O–Pd(hfac)* + H₂ → O–PdH* + Hhfac", "notation": "A star marks what is bound to the surface. The atoms before a grafted atom count the surface's hydrogens that its ligands have taken, and it may be bonded to more. hfac is hexafluoroacetylacetonato.", "surface": "α-cristobalite SiO₂(101) with 4.9 single silanols per nm², carrying the product of O–H* + Pd(hfac)₂ → O–Pd(hfac)* + Hhfac. Its Pd atom is bonded to one O and one OH of the face's own", "molecules": ["Pd(hfac)₂, bis(hexafluoroacetylacetonato)palladium", "H₂, hydrogen", "Hhfac, hexafluoroacetylacetone (enol)"], "series": [{"series": "on α-cristobalite SiO₂(101) with 4.9 single silanols per nm²: first M(hfac)₂ binds at O–H and loses hfac as Hhfac; and in this step H₂ replaces the grafted group's hfac with H, releasing Hhfac", "what_changes": "the central atom M", "here": "Pd"}, {"series": "on α-cristobalite SiO₂(101) with 4.9 single silanols per nm²: first PdL₂ binds at O–H and loses L as HL; and in this step H₂ replaces the grafted group's L with H, releasing HL", "what_changes": "the ligand L", "here": "hfac"}, {"series": "on α-cristobalite SiO₂(101) with 4.9 single silanols per nm²: first Pd(hfac)₂ binds at O–H and loses hfac as Hhfac; and in this step HY replaces the grafted group's hfac with Y, releasing Hhfac", "what_changes": "the molecule HY", "here": "H₂"}], "method": {"slab": "The slab was cut from the bulk crystal, with two sheets of tetrahedra. Its lowest layers are held at the bulk's places, and their cut bonds are capped with H. Its top was annealed with the learned potential PET-MAD-S 1.6, and r²SCAN+rVV10 then chose among several forms. The cell has r²SCAN+rVV10's own lattice constants. For this record DFT relaxed all but the 40 held atoms of the slab's 126 (PdSi₃₂C₅H₁₆O₆₆F₆), in a periodic cell of 12.86 by 12.86 Å at 99° (1.63 nm²) that is 27.5 Å high. Any DFT that went into making the slab beforehand, as for its lattice constants, was done in our DFT code, another plane-wave PAW code.", "dft": "Plane-wave PAW DFT in VASP 6.6.1, with a cutoff of 500 eV, the Γ point alone, Gaussian smearing of 0.01 eV and a dipole correction. Each gas is one molecule in a box, at the same cutoff. The PAW datasets are VASP's C_GW_new, F_GW_new, H_GW, O_GW_new, Pd_sv_GW and Si, whose projectors are applied in real space on slabs. Structures were converged on r²SCAN+rVV10's own forces, to 0.03 eV/Å unless a doubt says otherwise, by our optimiser, in which a learned potential only chooses the next point. Each energy is then a single point from a fresh start, with its total moment held at a whole number. Where a closed shell on a slab had orbitals that polarise easily, or a narrow gap, a start with opposed moments was tried too, and a triplet if that won, if the gap was narrow or, in r²SCAN+rVV10, if one atom had filled and empty levels close together. A molecule with a small gap was tried at other total moments. Other methods began from r²SCAN+rVV10's moments, and on a slab kept an open shell's total. The lowest state is given, and that search can miss a lower one. The values in HSE06-D3(BJ), rev-vdW-DF2 and RPBE are such single points on r²SCAN+rVV10's structures, and not those methods' own minima or saddles. RPBE has no dispersion term, so can put a state that dispersion binds, as it does a large adsorbed molecule, far too high. Short launches in RPBE start each run, seed its spins, and print the charges of r²SCAN+rVV10's orbitals, which they then hold still. Their energies and forces, of which VASP can warn, aren't used.", "search": "Paths were searched with the potential PET-MAD (PET-MAD-S 1.6, learned from r²SCAN without spin), with D3(BJ) added. From 2 choices of reacting atoms it relaxed 224 poses with the bonds half made, tried to climb from 33 of them to saddles, and drove the bonds from 20 other starts, and found 12 paths, repeats included. A second learned potential made 169 further searches for saddles and relaxed 200 poses of the adsorbed gas. 6 of the lowest paths were then tried in DFT. The record gives one that runs downhill from the gas if there is one, and otherwise the lowest, preferring those without side reactions. Each saddle has a negative curvature in DFT, and was followed down on both sides. A lower path, or another reaction altogether, may exist. Any barrier between the gas and the path's start wasn't searched for in DFT.", "clusters": "A value “on a cluster” is the slab's in HSE06-D3(BJ), plus the named method's less HSE06-D3(BJ)'s on C5H12F6O5PdSi2, which is cut from each structure around the reacting atoms, with H on its 7 cut bonds. A gas is its own cluster. Those runs are PySCF's, all-electron and scalar-relativistic (X2C), with density fitting and no counterpoise correction. The functionals are in x2c-TZVPPall with added diffuse functions, and the VV10 and rVV10 terms are evaluated on densities that were converged without them. Whatever the cluster leaves out, such as most of a molecule's binding by dispersion, stays the hybrid's. As a test of the cut, the change from r²SCAN+rVV10 to HSE06-D3(BJ) in the barrier differs by 0.05 eV between cluster and slab, or 5% of that value. In six other cases, ωB97M-V's values on a cluster lay a mean 0.07 eV (6%) from its values on the whole slab in our DFT code, mostly binding more, and 0.19 eV (25%) for one adsorption.", "zero_point_terms": "They are harmonic, from the vibrations of 20 atoms at and around the reacting bonds, with all the others held. Each is for r²SCAN+rVV10's own states, and needn't suit a method whose value is between others. DFT's are from central differences of 0.03 Å, which soften the turning of an X–H, so that a free H₂'s or HF's reads up to about 200i cm⁻¹. "}, "known_errors": ["This sort of step missed our check against measurements. Against 4 measured apparent activation energies, of silanes with silica's OH and of water with Al–CH₃, with zero-point terms added, r²SCAN+rVV10 was off by 0.27 eV on average (31% of their mean size), and too low in 2. On the same structures the error was 0.26 eV (30%) in HSE06-D3(BJ), 0.28 eV (33%) in rev-vdW-DF2, 0.48 eV (56%) in RPBE. Of 5 differences over 0.3 eV between those cases, r²SCAN+rVV10 had the right sign in 3, and was off by 0.45 eV (55%) on average. One reference was measured in supercritical CO₂, and one is our slope through two measured rates. No barrier of a metal precursor, or on a nitride, was checked. As a rough test of energies, one molecule's ligand exchanges in r²SCAN+rVV10 released this share of a whole cycle's measured heat, which includes the film's condensation: 72% for Al₂O₃. These checks, and any counts of repeated searches, are from calculations in our DFT code, another code. On our DFT code's structures for 81 cases, VASP's barriers and energies differed from that code's by a mean 0.016 eV in r²SCAN+rVV10 (1.4% of their mean size), by 0.009 eV or less in HSE06-D3(BJ) and RPBE (under 1%), and by 0.031 eV in rev-vdW-DF2 (3%). In the 38 quickest of 64 cases that were repeated whole, r²SCAN+rVV10's values differed by a median 0.013 eV (1%). But three of those searches ended with another path or site, and had values up to fourfold, or 1.5 eV, apart.", "In 97 random steps of this kind, searched with one potential, a second search with twice the tries found a path more than 0.1 eV lower, or one with no barrier, in 16, where barriers averaged 0.9 eV. Three slower ones hadn't ended, and neither search can find a mechanism that wasn't among its routes.", "In our DFT code, a finer k-mesh moved barriers and reaction energies by under 0.01 eV on average (under 1%), and by 0.17 eV at most.", "Energies are electronic ones, extrapolated to no smearing, with no zero-point, thermal or entropy terms and no spin–orbit coupling. They hold for this slab and coverage, and the slab's size wasn't varied for this case."], "reacting_bonds": {"site_and_mechanism": "at the grafted Pd, with the molecule's hydrogen going straight to the hfac", "bonds_to_form": ["H128–O118", "Pd112–H127"], "bonds_to_break": ["H127–H128"], "bonds_free_to_break_or_stay": ["Pd112–O118", "Pd112–O125"]}, "outcome": "One saddle was found on the path. The path's largest rise is from the adsorbed complex to the products apart.", "values": [{"quantity": "barrier", "definition": "The energy of the saddle less that of the adsorbed complex. The path itself starts 0.26 eV above the latter, and no barrier between those two was calculated.", "eV": {"r²SCAN+rVV10": 0.92, "HSE06-D3(BJ)": 0.92, "rev-vdW-DF2": 0.97, "RPBE": 0.92, "ωB97M-V on a cluster": 0.9}, "agreement": "The slab's 3 methods with dispersion span 0.05 eV, or 5% of r²SCAN+rVV10's value.", "zero_point_term_to_add_eV": {"r²SCAN+rVV10": 0.02}}, {"quantity": "saddle's energy from the gas", "definition": "The energy of the saddle less that of the reactants apart. It's negative where the saddle lies below the gas's level.", "eV": {"r²SCAN+rVV10": 0.8, "HSE06-D3(BJ)": 0.8, "rev-vdW-DF2": 0.86, "RPBE": 0.95, "ωB97M-V on a cluster": 0.78}, "agreement": "The slab's 3 methods with dispersion agree on the sign, and span 0.06 eV, or 7% of r²SCAN+rVV10's value. RPBE, without dispersion, has the same sign as r²SCAN+rVV10.", "zero_point_term_to_add_eV": {"r²SCAN+rVV10": 0.09}}, {"quantity": "reverse barrier", "definition": "The energy of the saddle less that of the path's end.", "eV": {"r²SCAN+rVV10": 0.76, "HSE06-D3(BJ)": 0.81, "rev-vdW-DF2": 0.81, "RPBE": 0.8, "ωB97M-V on a cluster": 0.67}, "agreement": "The slab's 3 methods with dispersion span 0.05 eV, or 7% of r²SCAN+rVV10's value.", "zero_point_term_to_add_eV": {"r²SCAN+rVV10": -0.11}}, {"quantity": "largest rise", "definition": "Each method's own largest rise from one state to a later one, between the reactants and the products, among the states that it calculated. In r²SCAN+rVV10 it's from the adsorbed complex to the products apart.", "eV": {"r²SCAN+rVV10": 1.36, "HSE06-D3(BJ)": 1.11, "rev-vdW-DF2": 1.3, "RPBE": 0.95, "ωB97M-V on a cluster": 1.1}, "agreement": "The slab's 3 methods with dispersion span 0.25 eV, or 18% of r²SCAN+rVV10's value.", "zero_point_term_to_add_eV": {"r²SCAN+rVV10": 0.12}}, {"quantity": "adsorption energy", "definition": "The energy of the adsorbed complex less that of the reactants apart. It's negative where the gas binds, before it reacts. Only places near the reacting sites were searched.", "eV": {"r²SCAN+rVV10": -0.12, "HSE06-D3(BJ)": -0.13, "rev-vdW-DF2": -0.11, "RPBE": 0.04, "ωB97M-V on a cluster": -0.12}, "agreement": "The slab's 3 methods with dispersion agree on the sign, and span 0.02 eV, or 17% of r²SCAN+rVV10's value. RPBE, without dispersion, has the opposite sign to r²SCAN+rVV10.", "zero_point_term_to_add_eV": {"r²SCAN+rVV10": 0.07}}, {"quantity": "reaction energy", "definition": "The energy of the products apart less that of the reactants apart. It's negative where the step releases energy. The surface after was relaxed from this path's end, and may not be in its lowest form.", "eV": {"r²SCAN+rVV10": 1.25, "HSE06-D3(BJ)": 0.99, "rev-vdW-DF2": 1.19, "RPBE": 0.67, "ωB97M-V on a cluster": 0.98}, "agreement": "The slab's 3 methods with dispersion agree on the sign, and span 0.26 eV, or 21% of r²SCAN+rVV10's value. RPBE, without dispersion, has the same sign as r²SCAN+rVV10.", "zero_point_term_to_add_eV": {"r²SCAN+rVV10": 0.19}}, {"quantity": "reaction energy before anything leaves", "definition": "The energy of the path's end less that of the reactants apart.", "eV": {"r²SCAN+rVV10": 0.04, "HSE06-D3(BJ)": -0.02, "rev-vdW-DF2": 0.05, "RPBE": 0.15, "ωB97M-V on a cluster": 0.11}, "agreement": "The slab's 3 methods with dispersion lie on both sides of zero, and span 0.07 eV. RPBE, without dispersion, has the same sign as r²SCAN+rVV10.", "zero_point_term_to_add_eV": {"r²SCAN+rVV10": 0.2}}, {"quantity": "desorption energy of what leaves", "definition": "The energy of the products apart less that of the path's end. It includes the surface's relaxation afterwards, and no barrier to it was searched for.", "eV": {"r²SCAN+rVV10": 1.21, "HSE06-D3(BJ)": 1.01, "rev-vdW-DF2": 1.14, "RPBE": 0.52, "ωB97M-V on a cluster": 0.86}, "agreement": "The slab's 3 methods with dispersion agree on the sign, and span 0.20 eV, or 17% of r²SCAN+rVV10's value. RPBE, without dispersion, has the same sign as r²SCAN+rVV10.", "zero_point_term_to_add_eV": {"r²SCAN+rVV10": 0.0}}], "rate_constants": {"about": "log₁₀ of rates in s⁻¹ over one saddle at one site, by harmonic transition-state theory. Each takes its method's energies, and r²SCAN+rVV10's quantum vibrations of the atoms that the zero-point terms cover, with those under 50 cm⁻¹ raised to that. The spread is that of the methods with dispersion. It isn't the whole error, since tunnelling, other paths, anharmonic motion and the other atoms' entropy are left out. None is given where a barrier is too low for the theory, or from a molecule that the method binds by under 3kT. They haven't been checked against measurements, and aren't rates of growth or etching.", "tables": [{"of": "From the gas over the saddle. It's for a free site and an ideal gas at 1 Torr, and holds while adsorbed molecules mostly desorb again. None is given where they would mostly fill the site. The products lie above this saddle, so the whole step can be far slower.", "rates": [{"celsius": 100, "log10_per_second": {"r²SCAN+rVV10": -7.0, "HSE06-D3(BJ)": -6.9, "rev-vdW-DF2": -7.8, "RPBE": -9.1, "ωB97M-V on a cluster": -6.7}, "spread_in_decades": 1.1}, {"celsius": 200, "log10_per_second": {"r²SCAN+rVV10": -4.6, "HSE06-D3(BJ)": -4.5, "rev-vdW-DF2": -5.2, "RPBE": -6.2, "ωB97M-V on a cluster": -4.4}, "spread_in_decades": 0.8}, {"celsius": 300, "log10_per_second": {"r²SCAN+rVV10": -3.0, "HSE06-D3(BJ)": -2.9, "rev-vdW-DF2": -3.5, "RPBE": -4.3, "ωB97M-V on a cluster": -2.8}, "spread_in_decades": 0.7}, {"celsius": 400, "log10_per_second": {"r²SCAN+rVV10": -1.9, "HSE06-D3(BJ)": -1.8, "rev-vdW-DF2": -2.3, "RPBE": -3.0, "ωB97M-V on a cluster": -1.7}, "spread_in_decades": 0.6}]}, {"of": "Backwards from the path's end over the saddle. The molecule can desorb instead, so this doesn't rank gases by how readily they react.", "rates": [{"celsius": 100, "log10_per_second": {"r²SCAN+rVV10": 3.8, "HSE06-D3(BJ)": 3.1, "rev-vdW-DF2": 3.2, "RPBE": 3.3, "ωB97M-V on a cluster": 5.1}, "spread_in_decades": 2.0}, {"celsius": 200, "log10_per_second": {"r²SCAN+rVV10": 5.8, "HSE06-D3(BJ)": 5.2, "rev-vdW-DF2": 5.3, "RPBE": 5.3, "ωB97M-V on a cluster": 6.8}, "spread_in_decades": 1.6}, {"celsius": 300, "log10_per_second": {"r²SCAN+rVV10": 7.1, "HSE06-D3(BJ)": 6.6, "rev-vdW-DF2": 6.7, "RPBE": 6.7, "ωB97M-V on a cluster": 7.9}, "spread_in_decades": 1.3}, {"celsius": 400, "log10_per_second": {"r²SCAN+rVV10": 8.0, "HSE06-D3(BJ)": 7.6, "rev-vdW-DF2": 7.7, "RPBE": 7.7, "ωB97M-V on a cluster": 8.7}, "spread_in_decades": 1.1}]}]}, "notes": ["Where two minima follow each other on the path, the saddle between them wasn't located. They can differ in conformation or in bonding.", "A separate search over sites and conformers found no product of this equation alone that lies more than 0.05 eV below this path's.", "HSE06-D3(BJ)'s exact exchange is on VASP's coarser grid (PRECFOCK = Fast). "], "states": {"about": "All of these are r²SCAN+rVV10's, unless a key names another method. An atom's number is its place in the cell, and a bonded neighbour is any atom within about 1.3 times the sum of the covalent radii, which at a saddle can be a mere contact. Energies count from the surface before the step, with any arriving gas far away. An imaginary wavenumber is from DFT's curvature along a direction that the optimiser's model gave, so its size is roughly a lower limit. Stiff vibrations are the harmonic ones above 1300 cm⁻¹, of the atoms around the reacting bonds alone. A slab's gap and edges are those of the whole thin slab at its k-points, surface states and underside included, so they aren't the material's own. Where a molecule has no bound empty level, its LUMO is a state of its box. The dipole is the whole cell's, and is positive where its positive end is on top. Bader's charges are from VASP's smooth valence density, in basins that critic2 found, and in tests lay up to 0.23 e from those of our DFT code (about 6% of Si's, and 10% of H's). Bader's charges are left out where their basins were doubtful, and on a slab with covalent bonds between like atoms, where their signs can mislead. Hirshfeld's are on another scale, and are usually several times smaller. ", "in_order": [{"state": "the surface before the step", "is": "a minimum", "lengths_Å": {"Pd112–O118": 1.96, "Pd112–O125": 1.98}, "stiff_vibrations_per_cm": [1334, 1492, 1560, 1611, 3226, 3722], "bonded_neighbours_Å": {"Pd112": "O118 1.96, O125 1.98, O98 1.99, O105 2.12", "O118": "C117 1.26, Pd112 1.96", "O125": "C120 1.27, Pd112 1.98"}, "hirshfeld_charges_e": {"O118": -0.17, "O125": -0.2}, "gap_eV": {"r²SCAN+rVV10": 2.63, "HSE06-D3(BJ)": 4.0}, "band_edges_from_the_vacuum_eV": {"r²SCAN+rVV10": {"highest_filled": -6.66, "lowest_empty": -4.02}, "HSE06-D3(BJ)": {"highest_filled": -7.54, "lowest_empty": -3.54}}, "dipole_e_Å": 0.04}, {"state": "the arriving gas", "is": "a molecule of H₂", "lengths_Å": {"H127–H128": 0.74}, "stiff_vibrations_per_cm": [4388], "bonded_neighbours_Å": {"H127": "H128 0.74", "H128": "H127 0.74"}, "bader_charges_e": {"H127": 0.0, "H128": 0.0}, "hirshfeld_charges_e": {"H127": 0.0, "H128": 0.0}, "homo_lumo_gap_eV": {"r²SCAN+rVV10": 10.86, "HSE06-D3(BJ)": 11.46}}, {"state": "the adsorbed complex", "is": "a minimum off the path, the lowest that was found with the gas whole, which may lie at another site", "energy_eV": -0.12, "lengths_Å": {"H127–H128": 0.75, "H127–H102": 2.04, "H128–H102": 2.05}, "stiff_vibrations_per_cm": [1333, 1494, 1560, 1614, 3228, 3665, 4319], "bonded_neighbours_Å": {"H102": "O105 0.97", "H127": "H128 0.75", "H128": "H127 0.75"}, "bader_charges_e": {"H102": 0.67, "H127": 0.01, "H128": 0.01, "sum over the atoms from the gas": 0.01}, "hirshfeld_charges_e": {"H102": 0.15, "H127": 0.01, "H128": 0.0}, "gap_eV": {"r²SCAN+rVV10": 2.63, "HSE06-D3(BJ)": 3.99}, "dipole_e_Å": 0.05}, {"state": "the path's start", "is": "a minimum", "energy_eV": 0.15, "lengths_Å": {"H128–O118": 3.68, "Pd112–H127": 1.71, "H127–H128": 0.83, "Pd112–O118": 1.99, "Pd112–O125": 1.98}, "other_bonds_since_the_reactants": "Pd112–H128 formed, and O105–Pd112 parted"}, {"state": "intermediate 1", "is": "a minimum", "energy_eV": 0.16, "lengths_Å": {"H128–O118": 3.68, "Pd112–H127": 1.71, "H127–H128": 0.83, "Pd112–O118": 2.0, "Pd112–O125": 1.99}, "other_bonds_since_the_reactants": "Pd112–H128 formed, and O105–Pd112 parted"}, {"state": "the saddle", "is": "a saddle", "energy_eV": 0.8, "lengths_Å": {"H128–O118": 2.75, "Pd112–H127": 1.71, "H127–H128": 0.85, "Pd112–O118": 2.44, "Pd112–O125": 1.98}, "angles_deg": {"H127–H128–O118": 136, "Pd112–O118–H128": 38, "H128–H127–Pd112": 75, "O118–Pd112–H127": 109, "O125–Pd112–H127": 92}, "stiff_vibrations_per_cm": [1304, 1490, 1519, 1577, 1681, 3015, 3235, 3765], "bonded_neighbours_Å": {"Pd112": "H128 1.71, H127 1.71, O98 1.97, O125 1.98, O105 2.22", "O118": "C117 1.23", "O125": "C120 1.28, Pd112 1.98", "H127": "H128 0.85, Pd112 1.71", "H128": "H127 0.85, Pd112 1.71"}, "bader_charges_e": {"Pd112": 0.98, "O118": -1.14, "O125": -1.1, "H127": 0.07, "H128": 0.05}, "hirshfeld_charges_e": {"O118": -0.21, "O125": -0.21, "H127": 0.02, "H128": 0.03}, "gap_eV": {"r²SCAN+rVV10": 1.74, "HSE06-D3(BJ)": 3.22}, "dipole_e_Å": 0.17}, {"state": "the path's end", "is": "a minimum", "energy_eV": 0.04, "lengths_Å": {"H128–O118": 1.03, "Pd112–H127": 1.5, "H127–H128": 1.88, "Pd112–O118": 2.98, "Pd112–O125": 2.01}, "stiff_vibrations_per_cm": [1379, 1499, 1596, 1640, 2249, 2622, 3225, 3791], "bonded_neighbours_Å": {"Pd112": "H127 1.50, O98 1.98, O125 2.01, O105 2.30", "O118": "H128 1.03, C117 1.29", "O125": "C120 1.25, Pd112 2.01", "H127": "Pd112 1.50", "H128": "O118 1.03"}, "hirshfeld_charges_e": {"O118": -0.1, "O125": -0.2, "H127": -0.06, "H128": 0.08}, "gap_eV": {"r²SCAN+rVV10": 2.18, "HSE06-D3(BJ)": 3.3}, "dipole_e_Å": 0.21}, {"state": "the surface after the step", "is": "a minimum", "lengths_Å": {"Pd112–H127": 1.5}, "stiff_vibrations_per_cm": [2255, 3823], "bonded_neighbours_Å": {"Pd112": "H127 1.50, O98 2.03, O97 2.20, O105 2.30", "H127": "Pd112 1.50"}, "bader_charges_e": {"Pd112": 0.53, "H127": 0.0}, "hirshfeld_charges_e": {"H127": -0.06}, "gap_eV": {"r²SCAN+rVV10": 2.9, "HSE06-D3(BJ)": 4.33}, "band_edges_from_the_vacuum_eV": {"r²SCAN+rVV10": {"highest_filled": -5.72, "lowest_empty": -2.81}, "HSE06-D3(BJ)": {"highest_filled": -6.56, "lowest_empty": -2.24}}, "dipole_e_Å": 0.03, "other_bonds_since_the_reactants": "O97–Pd112 formed"}, {"state": "the leaving gas", "is": "a molecule of C₅H₂O₂F₆", "lengths_Å": {"H128–O118": 1.02}, "stiff_vibrations_per_cm": [1328, 1391, 1483, 1653, 1678, 2790, 3245], "bonded_neighbours_Å": {"O118": "H128 1.02, C117 1.30", "O125": "C120 1.24", "H128": "O118 1.02"}, "hirshfeld_charges_e": {"O118": -0.14, "O125": -0.19, "H128": 0.13}, "homo_lumo_gap_eV": {"r²SCAN+rVV10": 3.71, "HSE06-D3(BJ)": 4.61}}]}, "structures": {"about": "Positions in Å of the reacting groups and the atoms that hold them, with the vacuum along +z. The slab is periodic in its plane, so two bonded atoms may be printed a cell apart. The minima and saddles are r²SCAN+rVV10's.", "the path's start": "O98 1.19 11.51 13.82; O105 4.93 11.47 14.16; Pd112 2.35 11.27 15.40; F113 0.79 6.99 15.92; C114 2.11 7.07 16.07; F115 2.71 6.53 15.00; F116 2.45 6.33 17.14; C117 2.55 8.54 16.24; O118 1.98 9.31 15.42; C119 3.48 8.83 17.23; C120 3.90 10.12 17.52; C121 4.93 10.35 18.64; F122 6.03 10.91 18.13; F123 4.43 11.17 19.57; F124 5.29 9.20 19.24; O125 3.54 11.21 16.99; H126 3.88 8.01 17.82; H127 2.94 12.85 15.12; H128 2.29 12.96 15.63", "the saddle": "O98 1.50 11.51 13.75; O105 4.64 11.61 14.14; Pd112 2.77 11.00 15.17; F113 1.44 6.19 16.04; C114 2.77 6.37 15.88; F115 3.10 5.84 14.70; F116 3.38 5.66 16.83; C117 3.09 7.89 15.93; O118 2.52 8.57 15.08; C119 4.00 8.30 16.94; C120 4.43 9.59 17.15; C121 5.53 9.83 18.19; F122 6.61 10.37 17.58; F123 5.12 10.70 19.12; F124 5.93 8.71 18.81; O125 4.09 10.70 16.62; H126 4.43 7.53 17.57; H127 1.63 11.64 16.27; H128 1.41 10.82 16.19", "the path's end": "O98 1.49 11.54 13.74; O105 4.69 11.70 14.21; Pd112 2.75 10.88 15.12; F113 1.57 5.57 16.21; C114 2.86 5.85 16.02; F115 3.22 5.37 14.82; F116 3.57 5.21 16.96; C117 3.08 7.36 16.06; O118 2.36 7.92 15.14; C119 3.95 7.90 16.97; C120 4.39 9.23 17.11; C121 5.56 9.49 18.10; F122 6.62 9.95 17.41; F123 5.20 10.42 18.99; F124 5.94 8.39 18.76; O125 4.04 10.29 16.55; H126 4.43 7.18 17.63; H127 1.53 10.40 15.86; H128 2.45 8.94 15.11"}, "run_times": ["search for the lowest product with the learned potential PET-MAD and D3(BJ), 2 runs (128 to 141 atoms): 362 to 912 s each on 16 vCPUs (AMD EPYC).", "first guesses at the step's saddles with the learned potential PET-MAD and D3(BJ), 2 runs (128 to 141 atoms): 276 to 568 s each on 16 vCPUs (AMD EPYC, Intel Xeon).", "relaxations with a learned potential, and not DFT, 3 runs (113 to 128 atoms): 11 to 66 s each on one shared H100.", "checks of the proposed structures with the learned potential PET-MAD and D3(BJ), 3 runs (128 to 141 atoms): 94 to 730 s each on 8 vCPUs (AMD EPYC, Intel Xeon).", "search for the step's paths with the learned potential PET-MAD and D3(BJ) (128 atoms): 4,772 s on 16 vCPUs (AMD EPYC).", "searches for saddles and their ends with a learned potential, and not DFT, 3 runs (128 atoms): 21 to 296 s each on one shared H100.", "single points of a molecule or a capped cluster in HSE06-D3(BJ), ωB97M-V, r²SCAN+rVV10, in a triple-zeta basis, in PySCF, 4 runs (29 to 31 atoms): 339 to 494 s each on 32 vCPUs (AMD EPYC, Intel Xeon).", "single points of a molecule or a capped cluster in HSE06-D3(BJ), ωB97M-V, r²SCAN+rVV10, in a triple-zeta basis, in PySCF, 2 runs (2 to 16 atoms): 5 to 181 s each on 8 vCPUs (AMD EPYC, Intel Xeon).", "single points of a molecule or a capped cluster in HSE06-D3(BJ), ωB97M-V, r²SCAN+rVV10, in a triple-zeta basis, in PySCF (15 atoms): 179 s on 16 vCPUs (AMD EPYC)."]}